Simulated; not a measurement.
{"formula": "SrFe2Si2", "space_group": "Fddd", "property": "magnetic ground state among collinear orders", "method": {"name": "r²SCAN", "program": "dft", "known_error": "On metals of V to Ni other than oxides and halides in our tests, it told rightly whether a magnet has a net moment or is an antiferromagnet in 82 of 96, made strong magnets' net moments 14% too large on average, and gave moments to 13 of 22 that have no magnetic order. Its competing phases and elements may have used any of our builds. Put on one zero, their energies agreed within 0.13 meV per atom in nine of ten, but about one magnetic run in fifty ended in another state."}, "notes": ["The moments are spins alone, and a site's is that within a sphere whose radius is about 0.4 of its atom's shortest bond.", "r²SCAN puts the magnetic metals Cr, Fe and Co too low in energy beside many of their compounds, so one that has been made can seem unstable, most of all where that element is among its competing phases.", "Plain r²SCAN's moments in the antiferromagnetic metals that we tested were about right where the measured ones are large, but 1 to 2 μB too high where those are about 2 μB or less. Plain r²SCAN also gives moments, small or large, to many metals that have no magnetic order."], "caution": "Some of these results are doubtful; see the notes after them.", "structure": {"origin_choice": 2, "cell": {"a": 5.971, "b": 9.968, "c": 12.102}, "sites": [["Sr", "8a", 0.125, 0.125, 0.125], ["Fe", "16g", 0.125, 0.125, 0.508], ["Si", "16f", 0.125, 0.4434, 0.125]], "relaxed_in": "r²SCAN", "starting_structure": "a calculated one from the Alexandria database"}, "values": {"magnetic_order": "antiferromagnetic", "kind_of_order_is_decided_in_this_method": true, "net_moment_μB_per_formula_unit": 0.0, "site_moments_μB": {"Fe": [1.91, -1.91]}, "list_of_orders": [{"order": "the ground state's order (spins opposed in all of the Fe–Fe pairs at 2.83 Å, all at 2.91 Å and all at 4.39 Å)", "energy_meV_per_magnetic_atom": -122}, {"order": "spins opposed in none of the Fe–Fe pairs at 2.83 Å, half at 2.91 Å and all at 4.39 Å", "energy_meV_per_magnetic_atom": -111}, {"order": "spins opposed in all of the Fe–Fe pairs at 2.83 Å, half at 2.91 Å and all at 4.39 Å", "energy_meV_per_magnetic_atom": -109}, {"order": "spins opposed in all of the Fe–Fe pairs at 2.83 Å, none at 2.91 Å and all at 4.39 Å", "energy_meV_per_magnetic_atom": -108}, {"order": "parallel spins (0.7 μB on Fe)", "energy_meV_per_magnetic_atom": 0}]}, "ground_state": {"method": "r²SCAN", "program": "dft", "energy_above_hull_meV_per_atom": 149}, "notes_on_the_results": {"notes": ["By their coarse meshes of k-points, the list's energies can be several meV off.", "Another structure of this formula, one built by analogy with a form of SrCo₂Si₂, in space group I4/mmm, lies 46 meV per atom below the crystal.", "Spins are opposed in all of the Fe–Fe pairs at 2.83 Å and in all at 2.91 Å. The spins form alternating (011) layers, 1.8 to 2.0 Å apart.", "This is the lowest state found from 25 collinear starts. The list's distances and energies, per Fe, are from rougher runs with fewer k-points, on one structure close to the final one. With the two compared states relaxed and with the full k-points, this state lies 78 meV per Fe below parallel spins. The list leaves out further states, from −80 up."]}}